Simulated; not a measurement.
{"formula": "CrAsO4", "space_group": "Imma", "property": "orbital make-up of the electronic states", "method": {"name": "r²SCAN+U (U = 1 eV on Cr), with Löwdin's projections of the states", "program": "our DFT code", "known_error": "In our tests on eleven compounds of Cr to Ni, VASP's U, which acts on other orbitals than our DFT code's, gave the d states 1 to 9 points more of the valence edge, in one made the lowest empty state another band's, and moved the d states' centre up by up to 0.4 eV and the anion's p down by up to 0.6 in the five where those were compared, while another choice of orbitals often changes a share by 10 to 60% of itself."}, "notes": ["Our DFT code projects the states on free atoms' orbitals, made orthogonal by Löwdin's method, and our own script averages over energy, so counts and shares are approximate.", "A shell's centre is the mean energy of the middle 80% of its filled states, over all its element's atoms, and its marks are the means around their 10% and 90% points. Its count includes its share of the bonds, so a formally empty shell has one too.", "What a shell has below the lowest energy that is counted, as in the 2s bands of N, O and F, is left out, so its count can be short.", "Energies are from the valence-band top, and states are counted down to −12 eV, or −17 for As 4s. A shell may have gaps between its marks, so its centre is a mean and needn't be a level. Weight in a distant band can pull a mark far out, and the centre too.", "The U lowers the filled states of the shell that it acts on and raises the empty ones, so these figures depend on its size.", "The shares of the highest filled and the lowest empty state are means over any states that are degenerate with them. Those within 0.3 eV can differ, since a flatter band nearby can outweigh that state.", "The rest of the states lies in shells that aren't named, such as most elements' outer s, or in no orbital, as between the atoms. Most metals' empty p shells aren't projected on, so their neighbours' counts and shares take in part of that weight.", "The remaining notes are on the crystal's structure and ground state.", "A real form can lie above another if it is made at high pressure or temperature. DFT can also misrank two forms, as r²SCAN puts rutile above anatase, and hcp Co above bcc.", "In our tests on oxides, the gap in r²SCAN with a U missed measured ones by 0.5 eV on average, and was about as often too wide as too narrow.", "r²SCAN+U can choose the wrong magnetic order, or give one to a crystal that really has none."], "caution": "The crystal's structure or ground state is in some doubt; see the notes after the results.", "values": {"filled_shells": {"Cr 3d": {"electrons_per_atom": 4.0, "centre_eV": -2.21, "lower_mark_eV": -5.6, "upper_mark_eV": -0.2}, "As 4s": {"electrons_per_atom": 0.5, "centre_eV": -9.27, "lower_mark_eV": -9.7, "upper_mark_eV": -6.9}, "As 4p": {"electrons_per_atom": 1.2, "centre_eV": -5.47, "lower_mark_eV": -6.5, "upper_mark_eV": -2.4}, "O 2p": {"electrons_per_atom": 5.0, "centre_eV": -3.35, "lower_mark_eV": -6.7, "upper_mark_eV": -1.2}}, "shares_within_0.3_eV_of_the_valence_band_top_percent": {"Cr 3d": 52, "O 2p": 43, "As 4p": 1, "the rest": 3}, "shares_within_0.3_eV_of_the_conduction_band_bottom_percent": {"Cr 3d": 67, "O 2p": 13, "As 4s": 4, "As 4p": 2, "the rest": 13}, "shares_of_the_highest_filled_state_percent": {"Cr 3d": 51, "O 2p": 44, "As 4p": 1, "the rest": 3}, "shares_of_the_lowest_empty_state_percent": {"Cr 3d": 67, "O 2p": 11, "As 4s": 5, "As 4p": 3, "the rest": 14}, "other_spins_edge_below_the_valence_band_top_eV": 0.06, "other_spins_edge_above_the_conduction_band_bottom_eV": 0.18, "top_and_bottom_have_opposite_spins": false}, "structure": {"cell": {"a": 10.622, "b": 13.338, "c": 6.499}, "sites": [["Cr", "4a", 0, 0, 0], ["Cr", "8g", 0.25, 0.1357, 0.25], ["As", "4e", 0, 0.25, 0.061], ["As", "8g", 0.25, 0.5742, 0.25], ["O", "8h", 0, 0.144, 0.9248], ["O", "8i", 0.1287, 0.25, 0.2199], ["O", "16j", 0.1357, 0.0184, 0.2078], ["O", "16j", 0.2146, 0.1414, 0.5452]], "relaxed_in": "r²SCAN+U (U = 1 eV on Cr)", "starting_structure": "a calculated one from the Materials Project"}, "ground_state": {"method": "r²SCAN+U", "program": "our DFT code", "energy_above_hull_meV_per_atom": 17, "magnetic_order": "ferrimagnetic", "kind_of_order_is_decided_in_this_method": false}, "notes_on_the_results": {"notes": ["The remaining notes are on the crystal's structure and ground state.", "The crystal lies 17 meV per atom above another structure of this formula, one from our own calculations in space group Pbcn.", "The magnetic order is undecided, since the lowest states are too close to rank with confidence.", "The gap depends on the order: in r²SCAN+U and on the same k-points, another state, with opposed spins and no net moment, has a gap that is 0.16 eV narrower."]}, "run_times": {"this_property": ["Our DFT code, r²SCAN+U single point with density of states (36 atoms, 5×5×5 k-mesh, 10×10×10 k-mesh for the density of states, spin-polarised): 9.1 min on 16 vCPUs (AMD EPYC)."]}}